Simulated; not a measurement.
{"formula": "BaAg2O2", "space_group": "I4_1/amd", "property": "doping limits", "method": {"name": "r²SCAN supercells of the charged native defects, at one k-point, corrected for their size, and set against HSE06's band edges", "program": "VASP 6.6.1, with our DFT code for the band edges and the permittivity, and pydefect 0.10.1 for the correction", "known_error": "Where two crystals' limits differed by 0.75 eV or more, the one with the lower value had reached the higher measured carrier density in 26 of 26 p-type pairs, mostly against three oxides, and 36 of 47 n-type ones, and in wide gaps the limits can be too hopeful by 0.7 eV or more."}, "notes": ["The limits are from vacancies of Ag, Ba and O; interstitial Ag, Ba and O; the antisites O on Ag, O on Ba, Ag on O, Ba on O, Ba on Ag and Ag on Ba. Net charges are in brackets, with any spin. With its electrons paired, each is taken at its usual charges, or, if it has none, at growing charges of both signs, up to one that is too great for it, and beyond 4 only as far as its ions' full charges lead. Unpaired electrons are tried where one of those states has a level for them. A listed state needn't be the defect's stable one anywhere in the gap, and at a high charge may include carriers that the host traps beside it. The supercell has 50 atoms, and its images lie 10.7 Å apart. There, at one mean-value k-point, away from Γ, VASP relaxed 53 defect structures with PBEsol, and then, with r²SCAN, each defect's best at each charge that it held. A relaxation stops, often at its first step in the second functional, once it is predicted to gain under 4 meV more in the first or 8 meV in the second, and that gain is counted. One that runs out of steps may have up to 50 meV left. The size correction (after Kumagai and Oba) uses a static permittivity of 10.4 to 19.9 by axis.", "A limit is the Fermi level at which the first of these native defects costs nothing, and says nothing of whether a dopant dissolves or is shallow.", "The remaining notes are on the crystal's structure and ground state.", "r²SCAN puts Cu's and Ag's filled d levels too high, so such a compound's gap is typically 0.8 to 1.5 eV too narrow, and can close."], "caution": "Some of these results are doubtful; see the notes after them.", "structure": {"origin_choice": 2, "cell": {"a": 5.856, "c": 10.813}, "sites": [["Ag", "8c", 0, 0, 0], ["Ba", "4b", 0, 0.25, 0.375], ["O", "8e", 0, 0.25, 0.1363]], "relaxed_in": "r²SCAN", "starting_structure": "a calculated one from the Materials Project"}, "values": {"host_band_gap_eV": 3.06, "p_type_limit_above_valence_band_eV": 0.21, "n_type_limit_below_conduction_band_eV": 1.45, "growth_for_these_limits": "the one that needs the least gas"}, "ground_state": {"method": "r²SCAN", "program": "our DFT code", "energy_above_hull_meV_per_atom": 17, "magnetic_order": "none"}, "notes_on_the_results": {"notes": ["Aligned by the mean electrostatic potential, HSE06's valence-band top lies 0.65 eV below r²SCAN's, and its conduction-band bottom 0.27 eV above r²SCAN's, whose gap is 2.13 eV with the supercell's settings. The chemical potentials are bounded by the crystal's competing phases, calculated in our DFT code with r²SCAN at 0 K, and by O₂ at 1000 K and 1 bar, with free energies from CODATA and the NIST-JANAF tables. Any lower form of its own formula is ignored. These energies put the crystal 17 meV per atom above its competing phases of other formulas, which is within the functional's error, so it is taken as level with them, which narrows the chemical potentials' range or fixes them.", "p-type limit: 0.21 eV, counted from the valence-band top into the gap. With the Fermi level there, interstitial Ba (2+) costs nothing. This is with chemical potentials, counted from the elements at 0 K, of 0.00 eV for Ag, −5.09 eV for Ba and −0.70 eV for O, in equilibrium with elemental Ag, solid BaAgO₂ from the Materials Project and solid Ba₂AgO₃ (structure by analogy). By these energies the crystal can't form from O₂ at 1000 K and 1 bar (−1.10 eV for O), so the growth that needs the least of that gas is taken, whether or not it is the best. For p-type doping it is usually the worst. The limit depends on how stable solid Ba₂AgO₃ really is, for which only a predicted structure was used.", "In that growth, with the Fermi level at the valence-band top, the formation energies, in the order in which the donors would pin it, are −0.41 eV for interstitial Ba (2+), −0.39 eV for interstitial Ba (3+, spin 1/2), 0.06 eV for interstitial Ag (+), 0.11 eV for interstitial Ag (2+, spin 1/2), 0.20 eV for Ag on O (3+), 0.57 eV for the O vacancy (2+), 0.91 eV for Ag on O (2+, spin 1/2), 0.79 eV for Ba on Ag (+), 1.15 eV for the O vacancy (+, spin 1/2), 1.57 eV for Ag on O (+) and 2.07 eV for interstitial Ba (+, spin 1/2). Where a defect costs more at a greater charge, by these energies it never takes that charge with the Fermi level in the gap. For Ba on O (2+) and Ba on O (4+) there is only a rough estimate from PBEsol, by which each would pin the Fermi level later. Interstitial Ba (2+) has 6 O at 2.71 to 2.76 Å and 4 Ag at 3.06 Å, and 4 Ag atoms have moved 1.1 Å away from it.", "n-type limit: 1.45 eV, counted from the conduction-band bottom into the gap. With the Fermi level there, the Ba vacancy (2−) costs nothing. This is in the same growth. The limit depends on how stable solid Ba₂AgO₃ really is, for which only a predicted structure was used.", "In that growth, with the Fermi level at the conduction-band bottom, the formation energies, in the order in which the acceptors would pin it, are −2.89 eV for the Ba vacancy (2−), −1.27 eV for Ag on Ba (−), −1.00 eV for the Ag vacancy (−), −1.33 eV for Ag on Ba (2−, spin 1/2), −1.24 eV for interstitial O (2−), −1.24 eV for O on Ba (2−), −1.86 eV for O on Ag (3−), −0.66 eV for O on Ag (2−, spin 1/2), −0.26 eV for O on Ag (−), −0.03 eV for interstitial O (−, spin 1/2), 3.16 eV for Ag on O (3−), 3.43 eV for Ag on O (2−, spin 1/2) and 3.71 eV for Ag on O (−). For O on Ba (4−), O on Ba (3−) and Ba on O (2−) there is only a rough estimate from PBEsol, by which each would pin the Fermi level later. Around the Ba vacancy (2−), its 6 nearest O (at first 2.58 to 2.93 Å away) move by 0.2 to 0.5 Å outwards.", "HSE06 often falls short in a gap this wide. DD-RSH-CAM, a hybrid whose exact exchange follows the crystal's screening in r²SCAN, puts the band edges 3.8 eV apart, by our DFT code and without spin–orbit coupling. In oxides that is often 0.5 eV or more too wide. With its edges in place of HSE06's, the same defects would give an n-type limit of 1.53 eV. In our tests on four oxides and nitrides, published n-type limits lay within about 0.2 eV of DD-RSH-CAM's, and three p-type ones between the two hybrids'.", "O on Ag (+), O on Ba (2+), O on Ba (+) and O on Ba (−) are left out, since each doesn't hold that charge here, and takes electrons from the valence band or from distant atoms. Ag on O (4−) and Ba on O (4−) are left out, since each doesn't hold that charge here, and gives electrons to the conduction band or to distant atoms. Whether a defect holds a charge was tested only in PBEsol or r²SCAN, so a state that is left out might be held with the Fermi level between r²SCAN's band edge and HSE06's. The p-type limit lies beyond r²SCAN's own band edge, so such a state could pin the Fermi level sooner. A hole or an electron in a wide orbital that is made of a band's own states is taken to move with that band's edge from r²SCAN to HSE06. The formation energies above include that change, which is 0.65 eV for interstitial Ag (2+, spin 1/2) and 0.65 eV for interstitial Ba (3+, spin 1/2)."]}, "run_times": {"this_property": ["Our DFT code, r²SCAN single point (10 atoms, 75 k-points): 5 s on 4 vCPUs (Intel Xeon Platinum 8488C).", "Our DFT code, HSE06 single point (10 atoms, 75 k-points): 20 s on 16 vCPUs (AMD EPYC).", "Our DFT code, r²SCAN single point with band energies (10 atoms, 5×5×5 k-mesh, bands at 4 k-points): 8 s on 4 vCPUs (AMD EPYC).", "Our DFT code, r²SCAN DFPT Γ-point phonons, permittivity and Born charges with their ground state (10 atoms, 75 k-points, further k-points of its own for the field's response): 18 s on 16 vCPUs (AMD EPYC).", "pydefect, finite-size charge corrections, 77 runs: 2 to 3 s each on 4 vCPUs (AMD EPYC), summing to 3.4 min.", "Our DFT code, r²SCAN DFPT permittivity and Born charges with their ground state (10 atoms, 75 k-points, further k-points of its own for the field's response): 62 s on 4 vCPUs (Intel Xeon Platinum 8488C).", "Our DFT code, RPA@r²SCAN dielectric matrix at one q-point with its ground state (10 atoms, 4 k-points, 773 empty bands, 150 eV screening cutoff): 10 s on 16 vCPUs (AMD EPYC).", "Our DFT code, DD-RSH-CAM single point (10 atoms, 75 k-points): 26 s on 16 vCPUs (AMD EPYC).", "Its runs, timed or not, include those on the perfect crystal, and any on an element, but not those behind its hull of competing phases."]}}